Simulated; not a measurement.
{"material": "amorphous SiO₂/largely crystalline HfO₂ with an oxide layer of 50% Ga and 50% Sn, at 3.6×10¹⁴ cations/cm²", "family": "thinner and thicker dipole layers between amorphous silica and largely crystalline hafnia", "design": {"dopant": "Sn", "codopant": "Ga", "share": 50, "cations": 4}, "added_cations_1e14_per_cm2": {"Ga": 1.81, "Sn": 1.81}, "method": "Learned potentials made this structure. NEP89 quenched the two films, and PET-MAD relaxed them, and then, with every mass set to 25 u, melted the middle of the stack at 5000 K, held it at 3200 K for 4.5 ps, cooled it to 1400 K in 9 ps and then to 100 K, and relaxed it. r²SCAN at 500 eV (PAW, Γ point, dipole correction) then relaxed it for up to 12 steps, towards 0.12 eV/Å. Atoms tagged 0 stayed where the potentials put them, and those tagged 2 moved as one body. The undoped stacks' and crystalline oxides' values were calculated beforehand in the DFT code, with the same PAW files. A threshold shift is the vacuum step of a blank, which is the same stack with a layer of HfO₂, less this stack's. The blank's layer has as many cations as this one. What HSE06 adds to the blank is taken from a blank with eight. No cell was tested for whether bonds still join the silica to the hafnia.", "check_against_measurements": "At this dose the method failed its check. With La, Al and Y, mean shifts from the blank were 0.165 V off, where predicting no shift gives 0.166, though the three came out in the measured order. From the stack with no layer, which wasn't the check's zero, they were 0.05 V off. The measured values were interpolated or scaled from other doses, and the other elements and quantities are unchecked at this one. No measured shift was compared for Ga. No measured shift was compared for Sn.", "limits": "There is no silicon channel, gate metal or fixed charge, and the layer was put at the interface by hand. The potentials have no explicit long-range electrostatics. PET-MAD's energies favour large dipoles more than r²SCAN's do, so it probably exaggerates differences between layers. The slab's free faces can set its gap. The melt's height is fixed by an assumed volume for each oxide, which the added thickness mostly repeats.", "note": "This is one small glass. Its step scatters from glass to glass by 0.6 to 1.2 V, depending on the layer, so only the mean of many is a prediction. A state's shares are as the DFT code divides it among the atoms, and another division would give other shares.", "zero_of_the_shifts": "The blank only adds HfO₂ to HfO₂, which should shift nothing, yet its vacuum step lies 0.21 ± 0.05 V from that of the stack with no layer, for an unknown cause. So the zero of these shifts is unsure by about that much, and those from the blank were mostly more negative than the measured ones.", "threshold_shift_of_all_cells_V": {"mean": 0.028, "standard_error": 0.079, "cells": 119, "mean_from_the_stack_with_no_layer": 0.277}, "r2SCAN": {"vacuum_step_hafnia_less_silica_eV": -0.43, "slab_gap_eV": 0.917, "highest_filled_state_shares": {"O": 0.95, "Si": 0.0, "Hf": 0.05, "Ga": 0.0, "Sn": 0.0}, "lowest_empty_state_shares": {"O": 0.53, "Si": 0.02, "Hf": 0.06, "Ga": 0.0, "Sn": 0.4}, "threshold_shift_V": -0.945, "largest_force_left_eV_per_angstrom": 0.731, "dopants": {"Ga": {"effective_coordination_number": 4.82, "oxygen_bond_angstrom": 1.935, "share_of_its_oxygens_on_Si": 0.45, "share_of_its_oxygens_on_Hf": 0.73}, "Sn": {"effective_coordination_number": 3.74, "oxygen_bond_angstrom": 1.957, "share_of_its_oxygens_on_Si": 0.38, "share_of_its_oxygens_on_Hf": 0.5}}, "Si_O_Si_bridges": 41, "oxygens_on_one_Si": 14, "O_O_bonds": 0}, "structure_from_the_learned_potentials": {"cell_angstrom": [10.5, 10.5, 28.0], "elements": "O O O O Si O O Si O O O Si O O Si O O Si O O O O O O O O O O Si O Si O Si O O Si O Si O O O O Si O Si O O Si O O Si Si Si O O Si O O O O O Si Si O Si Si O Si Si Si O O O O O O O O O O Hf Hf Hf Hf Hf O Hf O O Hf Hf O O O O O O O O Hf O O O Hf Hf O Hf O O Hf Hf O Hf O O Hf O O O O O O Hf O O Hf Hf Hf O O Hf Hf Hf O Hf O O O O O O O O O Ga O O O Sn Ga O O O O Sn", "tags": "01000010101100001000110010110110011101110110101010101000111111100011011021212121222121112212122222112212122111122221211112211211211122221111122111111111111", "positions_angstrom": [[1.927, 1.31, 7.714], [8.028, 8.554, 12.498], [3.949, 4.829, 5.942], [0.362, 1.265, 5.593], [1.901, 1.433, 6.081], [4.692, 8.739, 5.458], [6.072, 6.717, 11.53], [2.369, 4.428, 6.072], [9.981, 1.811, 11.54], [0.579, 6.617, 7.516], [8.8, 6.594, 15.016], [1.152, 7.576, 13.414], [9.398, 4.539, 7.293], [5.057, 4.369, 8.143], [8.849, 8.543, 6.138], [2.846, 0.21, 5.566], [1.936, 1.017, 12.168], [0.757, 1.27, 8.83], [10.086, 7.746, 5.417], [2.122, 8.178, 5.937], [5.665, 9.185, 11.789], [9.486, 5.875, 12.091], [7.41, 8.107, 5.505], [7.438, 3.297, 8.519], [3.99, 5.516, 10.23], [5.612, 6.641, 6.752], [4.709, 7.878, 9.487], [8.068, 9.481, 16.148], [5.364, 5.053, 6.712], [0.811, 3.948, 11.978], [4.767, 4.204, 9.711], [6.166, 9.104, 7.576], [8.04, 3.655, 7.042], [3.833, 2.948, 10.041], [0.288, 5.33, 9.69], [8.455, 7.473, 9.122], [9.86, 1.13, 8.025], [0.536, 0.587, 11.5], [6.208, 4.197, 10.492], [0.681, 2.75, 9.538], [2.357, 2.89, 5.519], [10.056, 9.962, 12.088], [6.876, 8.121, 11.48], [6.804, 4.389, 6.231], [10.352, 3.244, 10.869], [1.598, 4.3, 7.528], [5.041, 1.18, 11.971], [5.981, 8.136, 6.269], [7.519, 0.341, 11.227], [1.528, 5.65, 5.318], [5.9, 0.153, 11.112], [9.491, 1.085, 6.438], [7.63, 4.361, 9.744], [8.904, 10.156, 5.986], [3.611, 9.394, 7.764], [0.962, 7.053, 5.999], [1.1, 7.243, 11.806], [9.763, 7.607, 10.038], [7.343, 8.331, 9.928], [0.929, 0.151, 9.958], [7.897, 5.903, 9.148], [8.473, 10.147, 12.407], [4.587, 6.896, 10.765], [8.875, 8.168, 7.712], [4.966, 9.235, 8.655], [0.256, 5.11, 8.031], [3.638, 7.468, 11.89], [10.456, 6.466, 10.938], [3.306, 9.262, 6.165], [7.604, 5.717, 15.599], [5.308, 0.013, 9.594], [8.444, 2.309, 6.218], [2.56, 6.53, 22.62], [4.616, 8.23, 17.645], [2.556, 1.281, 22.623], [9.776, 7.288, 17.615], [6.058, 8.97, 22.679], [8.204, 1.69, 16.723], [4.305, 1.32, 20.669], [0.638, 4.752, 16.897], [9.559, 5.159, 21.149], [4.308, 2.574, 22.253], [0.81, 7.822, 22.251], [9.666, 8.31, 15.843], [7.807, 7.823, 22.25], [2.5, 10.028, 19.087], [7.028, 0.912, 15.326], [9.594, 10.492, 18.929], [7.808, 1.323, 20.668], [0.809, 2.572, 22.252], [7.752, 10.295, 18.155], [2.559, 8.971, 22.682], [0.544, 9.574, 16.659], [0.81, 4.044, 20.863], [0.804, 1.322, 20.667], [2.559, 3.722, 22.68], [9.557, 6.527, 22.621], [7.806, 6.573, 20.666], [4.119, 3.638, 13.019], [4.281, 10.172, 18.144], [6.057, 6.53, 22.621], [9.559, 3.718, 22.674], [8.12, 0.456, 13.746], [2.561, 10.409, 21.154], [0.929, 0.302, 18.048], [6.058, 1.281, 22.623], [6.058, 5.159, 21.15], [8.859, 3.827, 10.605], [4.265, 5.063, 16.758], [0.749, 6.112, 18.422], [9.645, 3.35, 16.471], [7.808, 9.296, 20.863], [6.058, 10.41, 21.153], [9.559, 8.967, 22.674], [6.059, 3.721, 22.678], [7.873, 6.4, 18.47], [4.306, 6.571, 20.664], [6.052, 5.592, 18.982], [7.392, 8.389, 18.391], [5.879, 10.366, 16.676], [5.664, 2.255, 15.06], [4.308, 4.044, 20.863], [4.308, 7.821, 22.251], [6.008, 0.179, 19.084], [6.753, 6.724, 16.604], [7.809, 2.574, 22.251], [4.854, 4.053, 14.801], [2.344, 5.428, 15.772], [4.308, 9.294, 20.864], [2.582, 5.348, 19.094], [3.458, 2.3, 11.845], [4.22, 6.256, 18.302], [9.56, 10.409, 21.151], [0.812, 9.295, 20.864], [2.559, 5.159, 21.151], [7.808, 4.046, 20.862], [2.811, 3.51, 15.397], [6.646, 4.941, 14.596], [5.668, 8.631, 14.627], [9.494, 5.241, 19.089], [2.228, 6.865, 17.16], [9.559, 1.277, 22.624], [0.807, 6.57, 20.666], [0.587, 1.961, 16.94], [10.359, 4.843, 13.334], [8.177, 4.77, 16.846], [9.805, 3.658, 14.603], [3.881, 5.977, 14.472], [4.231, 7.754, 13.708], [6.161, 8.463, 16.404], [2.414, 8.399, 14.015], [3.049, 0.772, 17.029], [10.446, 8.393, 14.061], [1.112, 6.039, 14.154], [2.138, 1.54, 15.338]]}, "structure_after_r2SCAN": {"cell_angstrom": [10.5, 10.5, 28.0], "elements": "O O O O Si O O Si O O O Si O O Si O O Si O O O O O O O O O O Si O Si O Si O O Si O Si O O O O Si O Si O O Si O O Si Si Si O O Si O O O O O Si Si O Si Si O Si Si Si O O O O O O O O O O Hf Hf Hf Hf Hf O Hf O O Hf Hf O O O O O O O O Hf O O O Hf Hf O Hf O O Hf Hf O Hf O O Hf O O O O O O Hf O O Hf Hf Hf O O Hf Hf Hf O Hf O O O O O O O O O Ga O O O Sn Ga O O O O Sn", "tags": "01000010101100001000110010110110011101110110101010101000111111100011011021212121222121112212122222112212122111122221211112211211211122221111122111111111111", "positions_angstrom": [[1.927, 1.31, 7.714], [7.876, 8.481, 12.529], [3.949, 4.829, 5.942], [0.362, 1.265, 5.593], [1.901, 1.433, 6.081], [4.692, 8.739, 5.458], [5.921, 6.666, 11.513], [2.369, 4.428, 6.072], [9.97, 1.78, 11.635], [0.579, 6.617, 7.516], [8.605, 6.054, 14.709], [0.88, 7.387, 13.449], [9.398, 4.539, 7.293], [5.057, 4.369, 8.143], [8.849, 8.543, 6.138], [2.846, 0.21, 5.566], [1.696, 0.92, 12.792], [0.757, 1.27, 8.83], [10.086, 7.746, 5.417], [2.122, 8.178, 5.937], [5.569, 9.142, 11.745], [9.181, 5.895, 11.948], [7.41, 8.107, 5.505], [7.438, 3.297, 8.519], [3.894, 5.481, 10.177], [5.612, 6.641, 6.752], [4.673, 7.878, 9.474], [7.758, 9.119, 15.986], [5.364, 5.053, 6.712], [0.561, 4.026, 12.038], [4.718, 4.183, 9.692], [6.166, 9.104, 7.576], [8.04, 3.655, 7.042], [3.793, 2.892, 9.975], [0.212, 5.286, 9.68], [8.433, 7.462, 9.115], [9.86, 1.13, 8.025], [0.463, 0.539, 11.666], [6.145, 4.18, 10.484], [0.61, 2.736, 9.581], [2.357, 2.89, 5.519], [9.935, 9.849, 11.978], [6.755, 8.048, 11.468], [6.804, 4.389, 6.231], [10.249, 3.219, 10.903], [1.598, 4.3, 7.528], [4.851, 1.076, 11.942], [5.981, 8.136, 6.269], [7.422, 0.32, 11.274], [1.528, 5.65, 5.318], [5.81, 0.107, 11.104], [9.491, 1.085, 6.438], [7.576, 4.35, 9.749], [8.904, 10.156, 5.986], [3.611, 9.394, 7.764], [0.962, 7.053, 5.999], [0.967, 7.052, 11.86], [9.766, 7.597, 9.998], [7.31, 8.279, 9.949], [1.181, 0.358, 10.172], [7.887, 5.882, 9.159], [8.365, 10.044, 12.398], [4.465, 6.874, 10.711], [8.875, 8.168, 7.712], [4.966, 9.235, 8.655], [0.256, 5.11, 8.031], [3.48, 7.453, 11.809], [10.324, 6.389, 10.911], [3.306, 9.262, 6.165], [7.334, 5.274, 15.316], [5.287, 0.031, 9.567], [8.444, 2.309, 6.218], [2.105, 5.986, 22.364], [4.209, 7.725, 17.404], [2.101, 0.737, 22.367], [9.341, 6.728, 17.397], [5.602, 8.426, 22.423], [7.845, 1.287, 16.601], [3.85, 0.776, 20.413], [0.31, 4.13, 16.732], [9.103, 4.615, 20.893], [3.853, 2.029, 21.997], [0.354, 7.278, 21.995], [9.261, 7.871, 15.698], [7.352, 7.279, 21.994], [2.084, 9.74, 18.725], [6.712, 0.524, 15.17], [9.168, 10.003, 18.69], [7.352, 0.779, 20.412], [0.353, 2.028, 21.996], [7.288, 9.889, 18.014], [2.103, 8.426, 22.426], [0.236, 8.922, 16.587], [0.354, 3.5, 20.607], [0.349, 0.777, 20.411], [2.103, 3.178, 22.424], [9.102, 5.983, 22.365], [7.35, 6.028, 20.41], [3.974, 3.555, 12.777], [3.87, 9.654, 17.761], [5.601, 5.985, 22.365], [9.103, 3.174, 22.418], [8.124, 0.356, 13.765], [2.105, 9.865, 20.898], [0.422, -0.174, 17.801], [5.602, 0.736, 22.367], [5.603, 4.615, 20.894], [8.744, 3.718, 10.638], [3.824, 4.507, 16.54], [0.309, 5.561, 18.253], [9.251, 2.909, 16.186], [7.352, 8.752, 20.607], [5.603, 9.865, 20.897], [9.103, 8.423, 22.418], [5.603, 3.177, 22.422], [7.45, 5.896, 18.25], [3.851, 6.026, 20.408], [5.62, 5.091, 18.685], [6.941, 7.934, 18.092], [5.522, 9.965, 16.459], [5.398, 1.942, 14.898], [3.852, 3.499, 20.607], [3.852, 7.277, 21.995], [5.478, -0.391, 18.84], [6.524, 6.287, 16.312], [7.353, 2.029, 21.995], [4.602, 3.734, 14.65], [1.943, 4.948, 15.608], [3.853, 8.75, 20.608], [2.15, 4.783, 18.838], [3.313, 2.212, 11.716], [3.782, 5.748, 18.138], [9.104, 9.864, 20.895], [0.357, 8.751, 20.608], [2.103, 4.614, 20.894], [7.352, 3.501, 20.606], [2.412, 2.982, 14.906], [6.332, 4.608, 14.28], [5.458, 8.176, 14.5], [9.052, 4.682, 18.818], [1.804, 6.347, 16.975], [9.103, 0.732, 22.368], [0.352, 6.026, 20.41], [0.204, 1.295, 16.29], [9.81, 4.852, 13.319], [7.804, 4.276, 16.551], [9.441, 3.321, 14.366], [3.48, 5.616, 14.349], [3.921, 7.406, 13.666], [5.878, 8.019, 16.291], [2.162, 8.163, 14.06], [2.727, 0.123, 16.34], [10.132, 8.222, 13.986], [0.725, 5.869, 14.196], [1.796, 1.18, 15.012]]}, "run_times": ["melt and quench of 2 cells with the learned potential PET-MAD, 64 runs (155 atoms): 1,915 to 4,981 s each on 4 vCPUs (AMD EPYC, Intel Xeon).", "r²SCAN relaxation, 128 runs (155 atoms): 108 to 999 s each on 16 vCPUs (AMD EPYC, Intel Xeon).", "HSE06 single point, 4 runs (155 atoms): 549 to 798 s each on 16 vCPUs (AMD EPYC, Intel Xeon)."]}